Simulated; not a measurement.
{"formula": "C8H7Co2O6P", "space_group": "Cc", "property": "refractive index and optical absorption", "method": {"name": "r²SCAN+rVV10 by independent particles, moved to HSE06's gap, without excitons, local fields, phonons or spin–orbit coupling", "program": "dft", "known_error": "We have no test on magnets, and in our tests on 54 other crystals with direct gaps over 1.2 eV, it missed the refractive index measured below the gap by 3% on average."}, "notes": ["The onsets share the error of HSE06's gap. In our tests on 44 magnetic insulators of 3d metals, HSE06 missed the measured gap, mostly an edge of absorption, by 0.7 eV on average, and was usually too wide.", "Coordinates of k are in the reciprocal axes of the conventional cell.", "The remaining notes are on the crystal's structure and ground state.", "Without a U, the gap in r²SCAN+rVV10 of a compound with moments on an open d shell can be several times too narrow.", "r²SCAN+rVV10 can choose the wrong magnetic order, or give one to a crystal that really has none."], "caution": "Some of these results are doubtful; see the notes after them.", "structure": {"cell": {"a": 7.314, "b": 23.759, "c": 5.302, "beta": 93.14}, "sites": [["Co", "4a", 0, 0.008, 0], ["Co", "4a", 0.091, 0.4642, 0.3916], ["H", "4a", 0.1438, 0.3351, 0.9332], ["H", "4a", 0.1722, 0.2732, 0.559], ["H", "4a", 0.2525, 0.2003, 0.1148], ["H", "4a", 0.2678, 0.1209, 0.708], ["H", "4a", 0.265, 0.4395, 0.7783], ["H", "4a", 0.3888, 0.1627, 0.4988], ["H", "4a", 0.4809, 0.2566, 0.3994], ["C", "4a", 0.1042, 0.1575, 0.3948], ["C", "4a", 0.1181, 0.1928, 0.1856], ["C", "4a", 0.2773, 0.1325, 0.5105], ["C", "4a", 0.2762, 0.3262, 0.8619], ["C", "4a", 0.2925, 0.2916, 0.6548], ["C", "4a", 0.3883, 0.3944, 0.1823], ["C", "4a", 0.4282, 0.3528, 0.9813], ["C", "4a", 0.4651, 0.2824, 0.5653], ["P", "4a", 0.3428, 0.0698, 0.3421], ["O", "4a", 0.0137, 0.0692, 0.7416], ["O", "4a", 0.1637, 0.0361, 0.2821], ["O", "4a", 0.2337, 0.3948, 0.2719], ["O", "4a", 0.2797, 0.4777, 0.7193], ["O", "4a", 0.4333, 0.0861, 0.1024], ["O", "4a", 0.4681, 0.035, 0.5263]], "relaxed_in": "r²SCAN+rVV10", "starting_structure": "a measured one from the Crystallography Open Database"}, "values": {"refractive_index_at_long_wavelengths": 1.75, "electronic_permittivity": 3.06, "refractive_index_at_589_nm": 1.78, "refractive_index_at_589_nm_by_polarisation": {"along b": 1.73, "at 22° from c": 1.77, "at 19° from a": 1.84}, "birefringence_at_long_wavelengths": 0.105, "birefringence_at_589_nm": 0.112, "abbe_number": 36, "onset_of_direct_absorption_at_1_per_μm_eV": 3.94, "onset_above_band_gap_eV": 0.17, "onset_of_direct_absorption_at_10_per_μm_eV": 5.68, "direct_absorption_at_589_nm_per_μm": 0, "efficiency_of_an_ideal_solar_cell_0.5_μm_thick_by_direct_absorption_percent": 0.1}, "ground_state": {"method": "r²SCAN+rVV10", "program": "dft", "energy_above_hull_meV_per_atom": 150, "magnetic_order": "ferrimagnetic"}, "notes_on_the_results": {"notes": ["Every transition is moved up by 2.44 eV, which makes the least direct gap 3.90 eV, as in HSE06. The band gap in HSE06 is 3.77 eV, and without phonons nothing is absorbed between the two.", "The transition across r²SCAN+rVV10's least direct gap, at the zone-boundary point k = (0.5, 0.5, 0), is forbidden or nearly so: its Kane energy 2|p|²/m is under 0.01 eV. The first transition at that point whose mean Kane energy is 1 eV or more lies 2.81 eV higher.", "Some polarisation reaches 1 per μm at 3.90 eV, and at 4.27 eV all of them do, a spread of 0.37 eV. The first polarisation lies at 6° from c and the last along a, 80° apart.", "Up to 11 eV, the mean ε₂, smoothed, has 5 peaks, of which the lowest in energy and the most prominent are 0.50 at 4.8 eV, 3.5 at 6.7 eV, 3.3 at 7.7 eV and 1.6 at 9.2 eV.", "The shift exceeds the gap that it corrects, so the strength of the absorption near the edge is uncertain. Where that absorption is strong, the index is uncertain too, even at long wavelengths. In a magnet one shift for all transitions is crude, and those within an ion's own shell, which colour many such crystals, are missing. Local fields would lower the index and the absorption most for light polarised perpendicular to its layers. In our tests on four layered semiconductors, that index less the one within the layers was 0.2 to 0.6 too high, so a large birefringence may be half the real one, and a small one many times too small or of the wrong sign."]}, "run_times": {"this_property": ["HSE06 single point with band energies (48 atoms, 15 k-points, bands at 7 k-points, spin-polarised): 4.8 min on 16 vCPUs (AMD EPYC).", "r²SCAN+rVV10 single point with independent-particle optics, 2 runs (48 atoms, 96 k-points, spin-polarised): 6.4 min (1 k-point for the optics, 78 empty bands) and 38 min (134 empty bands) on 16 vCPUs (AMD EPYC).", "Together these used 13 vCPU-hours."]}}